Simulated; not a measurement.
{"formula": "Au4InSb3", "space_group": "Cmmm", "property": "relaxed structure and formation energy", "method": {"name": "r²SCAN", "program": "dft", "known_error": "On compounds other than oxides and halides in our tests, it missed measured formation enthalpies by 0.06 eV per atom and volumes by 1.6% on average. Its competing phases and elements may have used any of our builds. Put on one zero, their energies agreed within 0.13 meV per atom in nine of ten, but about one magnetic run in fifty ended in another state."}, "notes": ["A learned potential took the relaxation's first steps, and DFT finished it. No distortion of lower symmetry was looked for, except any that an order of spins or orbitals brings, so the crystal may be unstable against one.", "The values with spin–orbit coupling rest on a further run, with no atom moved. All the others leave it out.", "The hull is built from a list of measured and predicted phases of these elements, in the same method. Most of those were relaxed by a learned potential and then loosely by DFT, which in a few left the potential's cell as it was.", "In our tests the cohesive energies of 22 transition metals missed by 0.4 eV per atom on average, and a compound carries its elements' errors in proportion.", "The states at the Fermi level are averaged over about 0.1 eV.", "A label such as Au1 counts that element's sites, in the structure's order.", "The formation energy is relative to fcc Au, tetragonal In and rhombohedral Sb.", "Our list of phases has no other structure of this formula, so none was compared."], "values": {"formation_energy_eV_per_atom": -0.065, "energy_above_hull_meV_per_atom": 41, "cohesive_energy_eV_per_atom": 3.03, "band_gap_eV": 0.0, "states_at_fermi_level_per_eV_per_atom": 0.41, "unenhanced_sommerfeld_coefficient_mJ_per_K2_per_mol_of_atoms": 0.98, "density_g_per_cm3": 11.42, "volume_Å3_per_atom": 23.04, "magnetic_order": "none", "formation_energy_with_spin_orbit_eV_per_atom": -0.064, "band_gap_with_spin_orbit_eV": 0.0, "states_at_fermi_level_with_spin_orbit_per_eV_per_atom": 0.43, "dimensions_of_bonding": 3, "is_polar": false, "nearest_neighbours_Å": {"Au–In": 2.84, "Au–Sb": 2.84}, "neighbours": {"Au1": "2 In at 2.84 Å and 4 Sb (2 at 2.84 and 2 at 2.85 Å)", "Au2": "5 Sb at 2.84 Å and 1 In at 2.86 Å", "In": "6 Au (4 at 2.84 and 2 at 2.86 Å) [octahedron]", "Sb1": "6 Au at 2.84 Å [octahedron]", "Sb2": "6 Au (4 at 2.84 and 2 at 2.85 Å) [octahedron]"}, "shortest_distances_of_other_pairs_Å": {"Au–Au": 4.0}, "lowest_mixture_of_other_formulas": [{"formula": "Au2InSb", "space_group": "P-6m2", "share_of_atoms": 0.5, "formation_energy_eV_per_atom": -0.167, "structure_is_by_analogy": true}, {"formula": "AuSb2", "space_group": "Pa-3", "share_of_atoms": 0.375, "formation_energy_eV_per_atom": -0.059, "structure_is_from": "the Materials Project"}, {"formula": "Au", "share_of_atoms": 0.125}], "energy_above_that_mixture_meV_per_atom": 41}, "structure": {"cell": {"a": 8.01, "b": 11.407, "c": 4.035}, "sites": [["Au", "4g", 0.2504, 0, 0], ["Au", "4j", 0, 0.2492, 0.5], ["In", "2c", 0.5, 0, 0.5], ["Sb", "2d", 0, 0, 0.5], ["Sb", "4e", 0.25, 0.25, 0]], "relaxed_in": "r²SCAN", "before_relaxation": {"source": "a calculated one from the Alexandria database", "space_group": "Cmmm", "cell": {"a": 7.829, "b": 11.516, "c": 4.209}, "sites": [["Au", "4g", 0.2498, 0, 0], ["Au", "4j", 0, 0.2482, 0.5], ["In", "2c", 0.5, 0, 0.5], ["Sb", "2d", 0, 0, 0.5], ["Sb", "4e", 0.25, 0.25, 0]]}}, "notes_on_the_results": {"notes": ["The relaxed crystal is itself among the listed phases, one from Alexandria.", "No lower state came from starting with parallel spins."]}, "run_times": {"relaxation_and_ground_state": ["The learned potential PET-MAD, first guess at the structure, which DFT may not use (8 atoms): 17 s on 4 vCPUs (AMD EPYC).", "r²SCAN single point, 5 runs (8 atoms): from 15 s (54 k-points, spin-polarised) to 38 s (432 k-points) on 4 vCPUs (Intel Xeon), summing to 2.0 min.", "r²SCAN relaxation (8 atoms, 224 k-points, 7 steps): 7 s on 16 vCPUs (AMD EPYC).", "r²SCAN single point with band energies (8 atoms, 250 k-points, bands at 185 k-points): 23 s on 16 vCPUs (Intel Xeon).", "r²SCAN single point with density of states (8 atoms, 147 k-points, 1,176-point k-mesh for the density of states): 7 s on 16 vCPUs (AMD EPYC).", "r²SCAN+SOC single point with density of states (8 atoms, 147 k-points, 1,176-point k-mesh for the density of states): 72 s on 16 vCPUs (Intel Xeon).", "Together these used 38 vCPU-minutes."]}}